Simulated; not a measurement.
{"formula": "CsTl5Bi2", "space_group": "Immm", "property": "Bader charges", "method": {"name": "r²SCAN+rVV10, with Bader's analysis of the density", "program": "our DFT code", "known_error": "In our tests on over 100 crystals, our DFT code's and VASP's mean charges of an element differed by 0.01 e in the median, and by about 0.3 e at most, in perchlorates, where our DFT code's match a calculation with all the electrons."}, "notes": ["Sites are numbered by element in the order of the structure's list, and are given only where an element's atoms differ by 0.05 e or more.", "A Bader charge is not an oxidation state: in a salt it's usually smaller, and in an alloy it also counts how the atoms share the space.", "Our own script averages the atoms' charges, and gives any maximum of the density on a bond between two like atoms of a non-metal or metalloid to those atoms.", "Electrons between the atoms, as in an electride, count as an atom's unless the density has a maximum there.", "The values leave out spin–orbit coupling."], "values": {"mean_charges_e": {"Cs": 0.71, "Tl": 0.03, "Bi": -0.43}, "charges_of_unlike_sites_e": {"Tl1": 0.08, "Tl2": 0.02}, "mean_basin_volumes_Å3": {"Cs": 40.4, "Tl": 33.5, "Bi": 38.7}}, "structure": {"cell": {"a": 4.491, "b": 9.235, "c": 13.772}, "sites": [["Cs", "2a", 0, 0, 0], ["Tl", "2d", 0.5, 0, 0.5], ["Tl", "8l", 0, 0.1922, 0.3606], ["Bi", "4j", 0.5, 0, 0.2479]], "relaxed_in": "r²SCAN+rVV10", "starting_structure": "a calculated one from the Alexandria database"}, "ground_state": {"method": "r²SCAN+rVV10", "program": "our DFT code", "energy_above_hull_meV_per_atom": 51, "magnetic_order": "none"}, "run_times": {"this_property": ["Our DFT code, r²SCAN+rVV10 single point with Bader charges (8 atoms, 324 k-points): 14 s on 16 vCPUs (Intel Xeon)."]}}